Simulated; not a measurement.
{"formula": "LaPO4", "space_group": "P2_1/c", "property": "the elastic constants, and the bulk, shear and Young's moduli", "method": {"name": "small strains, starting from the crystal as relaxed in BEEF-vdW", "program": "VASP 6.6.1", "run_in": "BEEF-vdW", "as_run": ["VASP strained the relaxed crystal, in BEEF-vdW."], "by_quantity": ["bulk modulus: BEEF-vdW, Hill's mean"], "in_general": "The cell is strained slightly along each independent direction, its atoms are relaxed, and the elastic constants are read from the stresses, in the ground state's own method and magnetic order. The moduli are Hill's means for a dense polycrystal at 0 K. They say how a perfect crystal gives at first, and nothing of when it yields or breaks. Our DFT code, VASP or ABINIT gives the forces and stresses, and our own scripts fit the constants to them. Outside our DFT code they also relax the atoms, and they correct VASP's stress for its cutoff."}, "notes": ["VASP strained the relaxed crystal, in BEEF-vdW."], "structure": {"cell": {"a": 6.569, "b": 7.172, "c": 8.364, "beta": 126.05}, "sites": [["La", "4e", 0.1863, 0.1592, 0.285], ["P", "4e", 0.3064, 0.662, 0.1956], ["O", "4e", 0.1177, 0.6714, 0.6191], ["O", "4e", 0.1929, 0.5076, 0.2505], ["O", "4e", 0.3318, 0.6039, 0.0294], ["O", "4e", 0.4221, 0.2127, 0.1299]], "relaxed_in": "BEEF-vdW", "starting_structure": "a measured one from the Crystallography Open Database"}, "values": {"bulk_modulus_in_GPa": 99, "shear_modulus_in_GPa": 47, "Young's_modulus_in_GPa": 122}, "notes_on_the_results": {"notes": ["Elastic constants in GPa (atoms relaxed under strains of about 1%, x along a and y in the plane of a and b): C₁₁ = 220, C₁₂ = 66.0, C₁₃ = 63.6, C₂₂ = 171, C₂₃ = 60.4, C₃₃ = 147, C₄₄ = 42.7, C₅₅ = 41.7, C₆₆ = 43.0, C₁₅ = −3.3, C₂₅ = −14.6, C₃₅ = −14.4, C₄₆ = −10.0.", "A polycrystal, by Hill's mean: bulk modulus 98.8 GPa, shear modulus 46.9 GPa, Young's modulus 122 GPa, Poisson's ratio 0.30."]}, "run_times": {"this_calculation": ["The learned potential PET-OMat, finite-difference Hessian to precondition DFT's relaxation, 9 runs (24 atoms): 9 to 18 s each on 4 vCPUs, summing to 1.9 min.", "VASP, BEEF-vdW relaxation in a fixed cell for the elastic constants, 9 runs (24 atoms, 60 k-points): from 4.8 min (2 steps) to 16 min (4 steps) on 32 vCPUs, summing to 82 min.", "Together these used 44 vCPU-hours."]}}